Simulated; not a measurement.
{"formula": "KNaNpO3", "space_group": "P2_1/m", "property": "magnetic ground state among collinear orders", "method": {"name": "r²SCAN", "program": "dft", "known_error": "On compounds of Ce, Yb and the actinides in our tests, it told rightly whether a magnet has a net moment or is an antiferromagnet in 29 of 41, and gave moments to 30 of 43 that have no magnetic order."}, "notes": ["The moments are spins alone, and a site's is that within a sphere whose radius is about 0.4 of its atom's shortest bond.", "A label such as O1 counts that element's sites, in the structure's order.", "The values with spin–orbit coupling rest on a further run, with no atom moved and the spins started along c. All the others leave it out. A small change in an actinide's spin doesn't show that the coupling matters little.", "A partly filled 5f shell has several states in r²SCAN, and a calculation can end in one that is up to 0.1 eV per atom above the lowest, with another gap and another ranking of the magnetic orders.", "The moments on neptunium are the spins alone, without the orbital moment, which opposes the spin and is usually as large or larger. The real moments on neptunium, and their order, may be quite different, or they may vanish.", "r²SCAN puts the filled 5f levels of neptunium too high and the empty ones too low, so the real gap may be much wider than r²SCAN's, as it was by 1.5 to 2 eV in our tests of three dioxides."], "caution": "Some of these results are doubtful; see the notes after them.", "values": {"magnetic_order": "ferromagnetic", "kind_of_order_is_decided_in_this_method": false, "net_moment_μB_per_formula_unit": 3.0, "magnetisation_T": 0.35, "site_moments_μB": {"Np": 2.46, "O1": -0.03}, "with_spin_orbit": {"sizes_of_spin_moments_μB": {"Np": 2.32}, "net_spin_moment_μB_per_formula_unit": 2.86}, "without_it_on_the_same_k_points": {"sizes_of_spin_moments_μB": {"Np": 2.46}, "net_spin_moment_μB_per_formula_unit": 3.0}, "list_of_orders": [{"order": "spins opposed in none of the Np–Np pairs at 3.52 Å, all at 5.76 Å and all at 6.61 Å", "energy_meV_per_magnetic_atom": -0.8}, {"order": "spins opposed in none of the Np–Np pairs at 3.52 Å, none at 5.76 Å and all at 6.61 Å", "energy_meV_per_magnetic_atom": -0.8}, {"order": "parallel spins", "energy_meV_per_magnetic_atom": 0}, {"order": "spins opposed in none of the Np–Np pairs at 3.52 Å, all at 5.76 Å and none at 6.61 Å", "energy_meV_per_magnetic_atom": 0.4}, {"order": "spins opposed in all of the Np–Np pairs at 3.52 Å, half at 5.76 Å and none at 6.61 Å", "energy_meV_per_magnetic_atom": 4.4}]}, "structure": {"cell": {"a": 6.613, "b": 3.524, "c": 8.475, "beta": 91.19}, "sites": [["K", "2e", 0.0646, 0.25, 0.3245], ["Na", "2e", 0.7269, 0.25, 0.0114], ["Np", "2e", 0.4328, 0.25, 0.6797], ["O", "2e", 0.1757, 0.25, 0.815], ["O", "2e", 0.4287, 0.25, 0.187], ["O", "2e", 0.6808, 0.25, 0.4848]], "relaxed_in": "r²SCAN", "starting_structure": "a calculated one from the Alexandria database"}, "ground_state": {"method": "r²SCAN", "program": "dft", "energy_above_hull_meV_per_atom": null}, "notes_on_the_results": {"notes": ["A run with spin–orbit coupling can settle in several states, so it was started both afresh and from the saved density of a run without the coupling. The start from the density gives the values with the coupling, since it ended 128 meV per Np atom below the fresh start, which had a gap of 0.95 eV. These starts can't rule out a still lower state. Each run that read the density was on the DFT code, and its time includes a repeat of the run that saved it.", "By their coarse meshes of k-points, the list's energies can be several meV off.", "The magnetic order is undecided, since the lowest states are too close to rank with confidence. One of them has opposed spins and no net moment, and the values are for another.", "This is the lowest state found from 13 collinear starts. The list's distances and energies, per Np, are from rougher runs with fewer k-points, on the structure relaxed from parallel spins. With the full k-points, and relaxed only where that promised a gain, the best other state lies 0.1 meV per Np higher. The list leaves out further states, from +2.3 up."]}}